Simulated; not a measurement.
{"formula": "Sc3Mg2Al", "space_group": "P4/mmm", "property": "orbital make-up of the electronic states", "method": {"name": "r²SCAN, with Löwdin's projections of the states", "program": "our DFT code", "known_error": "In our tests on 61 crystals, our DFT code and VASP agreed within 0.05 eV on a centre and 1 point on a share nine times in ten, but another choice of orbitals often changes a share by 10 to 60% of itself, and typically moves a centre by 0.1 eV, or by 0.3 for an early metal's d and 0.7 for a metal's p."}, "notes": ["Our DFT code projects the states on free atoms' orbitals, made orthogonal by Löwdin's method, and our own script averages over energy, so counts and shares are approximate.", "A shell's centre is the mean energy of the middle 80% of its filled states, over all its element's atoms, and its marks are the means around their 10% and 90% points. Its count includes its share of the bonds, so a formally empty shell has one too.", "Energies are from the Fermi level, and states are counted down to −17 eV. A shell may have gaps between its marks, so its centre is a mean and needn't be a level. Weight in a distant band can pull a mark far out, and the centre too.", "Densities of states are of both spins, and are converged to about 5%, except beside narrow peaks and in dips. Those at the Fermi level are averaged over about 0.1 eV, so beside a steep edge they take in its tail.", "The rest of the states lies in shells that aren't named, such as most elements' outer s, or in no orbital, as between the atoms. Most metals' empty p shells aren't projected on, so their neighbours' counts and shares take in part of that weight.", "The d shell of Sc is wide enough to take in part of the neighbours' states, so its weight in the filled states and at the Fermi level can be too high."], "caution": "The crystal's structure or ground state is in some doubt; see the notes after the results.", "structure": {"cell": {"a": 3.481, "c": 10.805}, "sites": [["Sc", "1a", 0, 0, 0], ["Sc", "2g", 0, 0, 0.3478], ["Mg", "2h", 0.5, 0.5, 0.1726], ["Al", "1d", 0.5, 0.5, 0.5]], "relaxed_in": "r²SCAN", "starting_structure": "a calculated one from the Alexandria database"}, "values": {"filled_shells": {"Sc 3d": {"electrons_per_atom": 2.0, "centre_eV": -1.15, "lower_mark_eV": -3.2, "upper_mark_eV": -0.2}, "Al 3p": {"electrons_per_atom": 2.7, "centre_eV": -2.29, "lower_mark_eV": -5.0, "upper_mark_eV": -0.7}}, "states_at_the_fermi_level_per_eV_per_atom": 0.61, "mean_states_per_eV_per_atom_in_ranges_from_the_fermi_level": {"−1.5 to 0 eV": 0.75, "−0.3 to 0 eV": 0.88, "0 to 0.3 eV": 0.67, "0 to 1.5 eV": 0.96}, "shares_at_the_fermi_level_percent": {"Sc 3d": 72, "Al 3p": 6, "the rest": 23}, "states_at_the_fermi_level_per_eV_per_atom_of_its_element": {"Sc 3d": 0.87, "Al 3p": 0.21}}, "ground_state": {"method": "r²SCAN", "program": "our DFT code", "energy_above_hull_meV_per_atom": 19, "magnetic_order": "ferromagnetic", "kind_of_order_is_decided_in_this_method": false}, "notes_on_the_results": {"notes": ["Within 1.5 eV of the Fermi level the density of states, per eV and atom and averaged over about 0.1 eV, is highest (1.49) at +1.20 eV. Within 1.5 eV of the Fermi level it is lowest (0.56) at −1.40 eV.", "The remaining notes are on the crystal's structure and ground state.", "The magnetic order is undecided, since the lowest states are too close to rank with confidence. DFT often gives a metal weak moments that the real one lacks, so this one's may not be real."]}, "run_times": {"this_property": ["Our DFT code, r²SCAN single point with density of states (6 atoms, 400 k-points, 2,166-point k-mesh for the density of states, spin-polarised): 20 s on 16 vCPUs (AMD EPYC)."]}}